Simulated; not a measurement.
{"formula": "CaNb2O4", "space_group": "Pbcm", "property": "doping limits", "method": {"name": "r²SCAN supercells of the charged native defects, at one k-point, corrected for their size, and set against HSE06's band edges, with the energies of some that come near setting a limit from a larger supercell of 224 atoms", "program": "VASP 6.6.1, with our DFT code for the band edges and the permittivity, and pydefect 0.10.1 for the correction", "known_error": "Where two crystals' limits differed by 0.75 eV or more, the one with the lower value had reached the higher measured carrier density in 26 of 26 p-type pairs, mostly against three oxides, and 36 of 47 n-type ones, and in wide gaps the limits can be too hopeful by 0.7 eV or more."}, "notes": ["The limits are from vacancies of Ca, Nb and O; interstitial Ca, Nb and O; the antisites Ca on Nb, Ca on O, Nb on Ca, Nb on O, O on Ca and O on Nb. Net charges are in brackets, with any spin. The elements' usual charges are no guide here, so each is taken with its electrons paired at growing charges of both signs, up to one that is too great for it, and beyond 4 only as far as its ions' full charges lead. One that involves only Ca keeps its usual charge, though. Unpaired electrons are tried where one of those states has a level for them. A listed state needn't be the defect's stable one anywhere in the gap, and at a high charge may include carriers that the host traps beside it. A defect that rebuilds its bonds in a way that wasn't calculated may cost less, which would make a limit too hopeful. The supercell has 112 atoms, and its images lie 11.7 Å apart. There, at one mean-value k-point, away from Γ, VASP relaxed 248 defect structures with PBEsol, and then, with r²SCAN, each defect's best at each charge that it held. A relaxation stops, often at its first step in the second functional, once it is predicted to gain under 4 meV more in the first or 8 meV in the second, and that gain is counted. One that runs out of steps may have up to 50 meV left. The size correction (after Kumagai and Oba) uses a static permittivity of 7.8 to 14.0 by axis.", "A limit is the Fermi level at which the first of these native defects costs nothing, and says nothing of whether a dopant dissolves or is shallow.", "The remaining notes are on the crystal's structure and ground state.", "The gap in r²SCAN is typically 20 to 30% too narrow, by our tests."], "values": {"host_band_gap_eV": 2.08, "p_type_limit_above_valence_band_eV": -1.2, "n_type_limit_below_conduction_band_eV": 0.35, "growth_for_these_limits": "the best for each doping"}, "structure": {"cell": {"a": 5.058, "b": 11.898, "c": 5.844}, "sites": [["Ca", "4d", 0.1915, 0.0037, 0.25], ["Nb", "4c", 0.3439, 0.25, 0], ["Nb", "4d", 0.1597, 0.7464, 0.25], ["O", "4d", 0.4861, 0.8565, 0.25], ["O", "4d", 0.4941, 0.6402, 0.25], ["O", "8e", 0.0074, 0.1379, 0.5043]], "relaxed_in": "r²SCAN", "starting_structure": "a measured one from the Crystallography Open Database"}, "ground_state": {"method": "r²SCAN", "program": "our DFT code", "energy_above_hull_meV_per_atom": 0, "magnetic_order": "none"}, "notes_on_the_results": {"notes": ["Aligned by the mean electrostatic potential, HSE06's valence-band top lies 0.28 eV below r²SCAN's, and its conduction-band bottom 0.32 eV above r²SCAN's, whose gap is 1.49 eV with the supercell's settings. The chemical potentials are bounded by the crystal's competing phases, calculated in our DFT code with r²SCAN at 0 K, and by O₂ at 1000 K and 1 bar, with free energies from CODATA and the NIST-JANAF tables. Any lower form of its own formula is ignored.", "With r²SCAN, VASP also relaxed the defects that come within 0.2 eV of setting the n-type limit in a larger supercell, of 224 atoms whose images lie 15.5 Å apart, and corrected them likewise. That changed their energies by +0.08 eV for the Ca vacancy (2−). The results include those changes, while the structures and the other defects' energies are the first cell's. The first cell alone gave an n-type limit of 0.40 eV. In our tests, doubling the cell once more moved such defects' pinning levels by 0.03 eV on average, either way, and by 0.16 at most. With r²SCAN, VASP also ran the donors that would pin first in a larger supercell, of 224 atoms whose images lie 15.5 Å apart, but for Nb on Ca (2+, spin 1/2), a carrier that was held in the first cell didn't stay localised there. So they all keep the first cell's energies, of which that state's is less sure than usual.", "p-type limit: −1.20 eV, counted from the valence-band top into the gap, and so inside the band. Only with the Fermi level there would interstitial Ca (2+) and Nb on Ca (3+) cost nothing. This is in the growth that favours p-type doping most, with chemical potentials, counted from the elements at 0 K, of −3.33 eV for Ca, −0.93 eV for Nb and −3.83 eV for O, in equilibrium with solid CaNb₂O₆ from the Materials Project.", "In that growth, with the Fermi level at the valence-band top, the formation energies, in the order in which the donors would pin it, are 2.40 eV for interstitial Ca (2+), 3.60 eV for Nb on Ca (3+), 2.80 eV for Nb on Ca (2+, spin 1/2), 7.31 eV for interstitial Nb (5+), 4.97 eV for interstitial Nb (3+, spin 1), 4.55 eV for Ca on O (2+), 4.57 eV for interstitial Nb (2+, spin 3/2), 7.30 eV for Nb on O (3+), 2.47 eV for Nb on Ca (+, spin 1), 2.84 eV for the Nb vacancy (+), 6.69 eV for Nb on O (2+, spin 1/2), 5.49 eV for Ca on O (+, spin 1/2), 5.74 eV for interstitial Nb (+, spin 1) and 6.75 eV for Nb on O (+). Where a defect costs more at a greater charge, by these energies it never takes that charge with the Fermi level in the gap. Interstitial Ca (2+) has 6 O at 2.28 to 2.39 Å, and one Ca atom has moved 1.7 Å away from it.", "n-type limit: 0.35 eV, counted from the conduction-band bottom into the gap. With the Fermi level there, the Ca vacancy (2−) costs nothing. This is in the growth that favours n-type doping most, with chemical potentials, counted from the elements at 0 K, of −1.75 eV for Ca, 0.00 eV for Nb and −4.69 eV for O, in equilibrium with elemental Nb and solid CaO from the Materials Project.", "In that growth, with the Fermi level at the conduction-band bottom, the formation energies, in the order in which the acceptors would pin it, are −0.71 eV for the Ca vacancy (2−), 0.28 eV for Ca on Nb (3−), 0.82 eV for the Nb vacancy (4−, spin 1/2), 0.62 eV for the Nb vacancy (3−), 0.43 eV for the O vacancy (2−), 1.44 eV for the Nb vacancy (5−), 0.84 eV for Ca on Nb (2−, spin 1/2), 0.89 eV for the Nb vacancy (2−, spin 1/2), 0.54 eV for the O vacancy (−, spin 1/2), 2.76 eV for O on Ca (4−), 3.68 eV for O on Nb (5−), 3.18 eV for O on Nb (4−, spin 1/2), 2.05 eV for interstitial O (2−), 3.22 eV for O on Nb (3−, spin 1), 3.46 eV for O on Ca (3−, spin 1/2), 5.09 eV for interstitial O (4−), 4.11 eV for interstitial O (3−, spin 1/2), 4.65 eV for Nb on Ca (3−), 3.92 eV for O on Nb (2−, spin 1/2), 5.92 eV for Nb on O (3−), 5.93 eV for interstitial Nb (3−), 1.99 eV for the Nb vacancy (−, spin 1), 2.04 eV for Ca on Nb (−, spin 1), 4.59 eV for O on Ca (2−), 5.19 eV for interstitial Nb (2−, spin 1/2), 5.65 eV for Ca on O (2−), 3.38 eV for interstitial O (−, spin 1/2), 4.14 eV for Nb on Ca (−), 5.10 eV for Ca on O (−, spin 1/2), 5.29 eV for O on Nb (−), 5.35 eV for interstitial Nb (−, spin 1) and 5.40 eV for Nb on O (−). Where a defect costs more at a greater charge, by these energies it never takes that charge with the Fermi level in the gap. Around the Ca vacancy (2−), its 6 nearest O (at first 2.27 to 2.43 Å away) move about 0.05 Å outwards.", "The Nb vacancy (3+), the Nb vacancy (2+), the O vacancy (2+), the O vacancy (+), interstitial Nb (4+), interstitial O (2+), interstitial O (+), Ca on Nb (+), Ca on O (4+), Ca on O (3+), Nb on O (5+), Nb on O (4+), O on Ca (2+), O on Ca (+) and O on Nb (+) are left out, since each doesn't hold that charge here, and takes electrons from the valence band or from distant atoms. The O vacancy (4−), the O vacancy (3−), Ca on O (4−), Ca on O (3−), Nb on Ca (2−), Nb on O (2−), O on Nb (7−) and O on Nb (6−) are left out, since each doesn't hold that charge here, and gives electrons to the conduction band or to distant atoms. Whether a defect holds a charge was tested only in PBEsol or r²SCAN, so a state that is left out might be held with the Fermi level between r²SCAN's band edge and HSE06's. The p-type limit lies beyond r²SCAN's own band edge, so such a state could pin the Fermi level sooner. A hole or an electron in a wide orbital that is made of a band's own states is taken to move with that band's edge from r²SCAN to HSE06. The formation energies above include that change, which is 0.64 eV for interstitial Nb (3−), 0.64 eV for interstitial O (4−), 0.64 eV for Ca on O (2−), 0.64 eV for Nb on Ca (3−) and 0.64 eV for Nb on O (3−). Far inside a band, a charge state that wasn't calculated can form first. So may one that the defect doesn't hold at the band's edge. Such a limit can therefore be too hopeful, by up to about 1 eV."]}, "run_times": {"this_property": ["Our DFT code, r²SCAN single point (28 atoms, 24 k-points): 13 s on 4 vCPUs (AMD EPYC).", "Our DFT code, HSE06 single point with band energies (28 atoms, 24 k-points, bands at 6 k-points): 2.9 min on 16 vCPUs (AMD EPYC).", "Our DFT code, r²SCAN single point with band energies (28 atoms, 64 k-points, bands at 4 k-points): 30 s on 4 vCPUs (AMD EPYC).", "Our DFT code, r²SCAN DFPT Γ-point phonons, permittivity and Born charges with their ground state (28 atoms, 48 k-points, further k-points of its own for the field's response): 2.2 min on 16 vCPUs (AMD EPYC).", "pydefect, finite-size charge corrections, 310 runs: 1 to 4 s each on 4 vCPUs, summing to 13 min.", "Its runs, timed or not, include those on the perfect crystal, and any on an element, but not those behind its hull of competing phases."]}}